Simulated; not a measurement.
{"formula": "SrPdSnSi2", "space_group": "I4mm", "property": "optical response and colour of a metal", "method": {"name": "r²SCAN", "program": "dft", "known_error": "In our tests on 21 metals, its reflectance near 633 nm missed the measured one by 4 percentage points in the median, but by 19 to 28 in copper, TiN and AuAl₂, and in an earlier test by 38 in VN."}, "notes": ["The spectrum is that of independent particles, without local fields or spin–orbit coupling. The free electrons' damping isn't calculated, but taken as 0.1 eV. The transitions between bands are smeared by 0.1 eV, and their lifetimes, which would smooth peaks and dips, are left out.", "A reflectance is a flat surface's at normal incidence, and the colour is that of its mirror reflection in daylight. They and ε are means over polarisations. The film is free-standing and has that mean ε, and the sunlight is AM1.5G. The sphere is far smaller than the wavelength, and a value for a range is a mean over photon energy. The dip is the lowest clear local minimum from 390 to 750 nm, and its place is only rough.", "The lowest plasmon is taken as the first energy at which ε₁ rises through zero with an ε₂ under 2, or under 5 if that zero is sharp. The strongest peak of energy loss can lie far higher. Over 8 eV ε₁ often grazes zero, so the plasmon can be many eV wide, and another zero could have counted. Its energy hasn't been tested against measurement."], "values": {"unscreened_plasma_energy_of_free_electrons_eV": 5.31, "least_unscreened_plasma_energy_over_polarisations_eV": 4.06, "polarisation_of_plasmon_and_onset": "across c", "lowest_plasmon_eV": 14.36, "interband_onset_eV": null, "reflectance_percent": {"450 nm": 54, "550 nm": 49, "633 nm": 50, "650 nm": 50}, "permittivity_at_633_nm": {"ε1": 1.9, "ε2": 15}, "dip_in_reflectance": {"wavelength_nm": 600, "reflectance_percent": 49}, "interband_ε2": {"0.5 eV": 46, "0.75 eV": 27, "1 eV": 36, "1.25 eV": 16, "1.5 eV": 13, "2 eV": 15, "3 eV": 16, "5 eV": 6.8}, "colour_CIELAB": {"L*": 76, "a*": 1, "b*": -4, "C*": 4}, "sunlight_absorbed_by_an_opaque_piece_percent": 41, "daylight_through_a_10_nm_film_percent": 27, "width_of_hyperbolic_range_eV": 0.0, "absorption_of_a_small_sphere_in_water_um2_per_um3": {"400 to 700 nm": 14, "700 to 1350 nm": 6.2}, "mean_interband_ε2_from_800_to_2500_nm": 26}, "structure": {"cell": {"a": 4.513, "c": 10.477}, "sites": [["Sr", "2a", 0, 0, 0], ["Pd", "2a", 0, 0, 0.3454], ["Sn", "2a", 0, 0, 0.6026], ["Si", "4b", 0, 0.5, 0.2547]], "relaxed_in": "r²SCAN", "starting_structure": "a calculated one from the Open Quantum Materials Database"}, "ground_state": {"method": "r²SCAN", "program": "dft", "energy_above_hull_meV_per_atom": 91, "magnetic_order": "none"}, "notes_on_the_results": {"notes": ["The free electrons' plasma energy is 5.31 eV (5.8 across c and 4.1 along c). The plasmon is given for light polarised across c, where the crystal conducts best. That polarisation's ε₁ first rises through zero at 2.34 eV, but with an ε₂ of 17 that is too damped to count as a plasmon. The lowest zero that is sharp, or has little loss, is the plasmon at 14.36 eV.", "Up to 8 eV, the mean ε₂ of the transitions between bands has a local peak of 18 at 2.6 eV. For light polarised across c, the ε₂ of the transitions between bands is already over 1 at 0.3 eV, the lowest energy that is looked at, so no onset is given. A clear window, in which it stays under 1 just above the plasmon, is looked for only where the plasmon lies under 5 eV.", "At 633 nm, by axis, ε is −2.6 + 15i across c and 11 + 15i along c. Depending on the polarisation, it reflects 52% across c and 44% along c, a contrast of 8 points.", "The absorption of a small sphere of it in water has no strong, clear peak between 0.5 and 5 eV, but rises to 77 μm² per μm³ by 5 eV. The sphere's plasmon needs ε₁ near −3.5 and a small ε₂.", "From 1.06 eV to 2.33 eV, ε₁ is negative for one polarisation and positive for another, and that is the widest of several such stretches. But to count as hyperbolic it has to be larger in size than ε₂ in both, and no such range is 0.05 eV wide. Within that stretch it comes nearest at 1.52 eV, where ε is −11 + 16i across c and 7.5 + 11i along c."]}, "run_times": {"this_property": ["r²SCAN single point with independent-particle optics (5 atoms, 600 k-points, 67 bands, k·p interpolation between the k-points): 46 s on 4 vCPUs (AMD EPYC)."]}}